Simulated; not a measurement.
{"formula": "K2MgNp3O12", "space_group": "C2/m", "property": "refractive index and optical absorption", "method": {"name": "r²SCAN by independent particles, moved to HSE06's gap, without excitons, local fields, phonons or spin–orbit coupling", "program": "dft", "known_error": "We have no test on magnets, and in our tests on 54 other crystals with direct gaps over 1.2 eV, it missed the refractive index measured below the gap by 3% on average."}, "notes": ["Spin–orbit coupling, which is left out, splits a partly filled f shell, and may change the gap and this spectrum markedly.", "The onsets share the error of HSE06's gap. We have no test on such magnets, and in our tests on four magnetic dioxides of actinides HSE06 missed the measured gap by 0.3 eV on average.", "Coordinates of k are in the reciprocal axes of the conventional cell.", "The remaining notes are on the crystal's structure and ground state.", "A partly filled 5f shell has several states in r²SCAN, and a calculation can end in one that is up to 0.1 eV per atom above the lowest, with another gap and another ranking of the magnetic orders. An order of the 5f electrons can distort a crystal far more here than it really does: in our tests it strained a cubic one by 3.5%.", "The ground state's moments on neptunium are the spins alone, without the orbital moments that spin–orbit coupling brings. The real moments on neptunium, and their order, may be quite different, or they may vanish.", "r²SCAN puts the filled 5f levels of neptunium too high and the empty ones too low, so the real gap may be much wider than r²SCAN's, as it was by 1.5 to 2 eV in our tests of three dioxides.", "The ground state's two gaps alone don't show whether spin–orbit coupling has inverted the bands.", "With spin–orbit coupling a gap in r²SCAN is usually too narrow, unless the bands are inverted, so it needn't be nearer the real one than the gap without.", "r²SCAN can choose the wrong magnetic order, or give one to a crystal that really has none."], "caution": "Some of these results are doubtful; see the notes after them.", "structure": {"cell": {"a": 12.595, "b": 7.914, "c": 7.344, "beta": 120.68}, "sites": [["K", "4i", 0.3207, 0, 0.4904], ["Mg", "2a", 0, 0, 0], ["Np", "2c", 0, 0, 0.5], ["Np", "4e", 0.25, 0.25, 0], ["O", "4i", 0.0615, 0, 0.3165], ["O", "4i", 0.3173, 0, 0.0732], ["O", "8j", 0.1309, 0.1854, 0.0634], ["O", "8j", 0.133, 0.1962, 0.6825]], "relaxed_in": "r²SCAN", "starting_structure": "a calculated one from the Alexandria database"}, "values": {"refractive_index_at_long_wavelengths": 1.95, "electronic_permittivity": 3.8, "refractive_index_at_589_nm": 2.02, "refractive_index_at_589_nm_by_polarisation": {"at 12° from a": 1.93, "at 43° from c": 2.06, "along b": 2.06}, "birefringence_at_long_wavelengths": 0.082, "birefringence_at_589_nm": 0.124, "abbe_number": 17, "onset_of_direct_absorption_at_1_per_μm_eV": 2.88, "onset_above_band_gap_eV": 0.04, "onset_of_direct_absorption_at_10_per_μm_eV": 4.13, "direct_absorption_at_589_nm_per_μm": 0, "efficiency_of_an_ideal_solar_cell_0.5_μm_thick_by_direct_absorption_percent": 1.6}, "ground_state": {"method": "r²SCAN", "program": "dft", "energy_above_hull_meV_per_atom": 76, "magnetic_order": "ferromagnetic", "kind_of_order_is_decided_in_this_method": false}, "notes_on_the_results": {"notes": ["Every transition is moved up by 2.24 eV, which makes the least direct gap 2.88 eV, as in HSE06. The band gap in HSE06 is 2.84 eV, and without a phonon or the flip of a spin nothing is absorbed between the two.", "The transition across r²SCAN's least direct gap, at the zone-boundary point k = (1, 0, 0), is forbidden or nearly so: its Kane energy 2|p|²/m is under 0.01 eV. The first transition at that point whose mean Kane energy is 1 eV or more lies 1.66 eV higher.", "Some polarisation reaches 1 per μm at 2.88 eV, but from 2.98 to 3.73 eV none does, and only at 4.37 eV do they all. The first polarisation lies at 52° from c and the last at 10° from a, 79° apart. In between, the strongest absorption falls back to 0.00 per μm, at 3.10 eV.", "Up to 10 eV, the mean ε₂, smoothed by 0.1 eV, has peaks of 4.2 at 4.8 eV and 3.6 at 7.5 eV.", "Sunlight (AM1.5G) offers 2.8 mA/cm² above the band gap of 2.84 eV, of which a film 500 nm thick on a mirror, with no reflection at its front, absorbs 0.7. With only the radiative loss of a perfect absorber with that gap, a film's efficiency would be 1.6%. That is as uncertain as the absorption near the edge.", "The shift exceeds the gap that it corrects, so the strength of the absorption near the edge is uncertain. Where that absorption is strong, the index is uncertain too, even at long wavelengths. In a magnet one shift for all transitions is crude, and those within an ion's own shell, which colour many such crystals, are missing. With Np, spin–orbit coupling could lower the edge by anything from almost nothing to about 1.2 eV, and no value from this spectrum is corrected for that. If p, d or f levels of Np form a band edge, spin–orbit coupling mixes them, which can brighten a weak or forbidden transition, though not one that parity forbids, and can shrink the spread between polarisations. r²SCAN misplaces the f levels of Np, so the transitions from or to them are unreliable.", "A weaker band lies below the main absorption, and the onset at 1 per μm may be either's.", "The remaining notes are on the crystal's structure and ground state.", "The crystal's relaxation moved far from the starting structure.", "The crystal's relaxation began in space group R-3m with 18 atoms in the primitive cell, and didn't keep that symmetry.", "The magnetic order is undecided, since the lowest states are too close to rank with confidence."]}, "run_times": {"this_property": ["HSE06 single point with band energies, 2 runs (18 atoms, 3×3×3 k-mesh, bands at 6 k-points, spin-polarised): 6.1 min each on 16 vCPUs (Intel Xeon).", "PBEsol+U single point, 2 runs (18 atoms, 2×2×2 k-mesh, spin-polarised): 19 to 21 s each on 4 vCPUs (Intel Xeon).", "PBEsol+U search for the lowest filling of the orbitals (18 atoms, 2×2×2 k-mesh, spin-polarised, light settings): 40 s on 4 vCPUs (Intel Xeon).", "r²SCAN single point with independent-particle optics, 2 runs (18 atoms, 6×6×6 k-mesh, spin-polarised): 69 s (1 k-point for the optics, 61 empty bands) and 22 min (99 empty bands, k·p interpolation between the k-points) on 16 vCPUs (Intel Xeon).", "Together these used 9.6 vCPU-hours."]}}